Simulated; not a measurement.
{"subject": "Diffusion of Ge along the coincidence interface of Rh(111) with β-Si3N4(0001)", "series": ["Solutes and the host's own atoms diffusing along the coincidence interface of Rh(111) with β-Si3N4(0001), in which the moving element changes", "Diffusion of Ge along interfaces of Rh (fcc), in which the liner or cap changes"], "method": "Plane-wave PAW r²SCAN, at a cutoff of 510 eV, with no spin–orbit coupling, zero-point energy, tunnelling or entropy. The periodic cell has 293 sites and one defect, 13.4 Å from its images. Its size is fixed, as are the atoms at its second interface, 10.7 Å away through the Rh and 12.0 Å on the other side. The perfect crystal's cell has 108 sites, and meshes that are about as dense. A learned potential proposed the defect's forms and the hops between them, some of several atoms at once, from 4.4 Å into the Rh, where heights are negative, to 1.0 Å beyond the interface. The guest wasn't tried on the sites of the Si3N4 or inside that, where it may lie lower. An optimiser of ours then relaxed on r²SCAN's forces the forms that might be lowest, and the forms and saddles of the lowest routes, aiming at 0.03 eV/Å, on 2 k-points and with a Gaussian smearing of 0.25 eV. Those runs had no spin. It passed by those of the host's hops that the potential, corrected by the case's DFT results, put about 0.3 eV or more under their route's top. Hops in which atoms pass from site to site in a ring round the cell were left out. Each relaxed hop was traced from end to end, in steps that move no atom by more than about 1 Å, so a short one may have no points but its ends and its top. No frequencies were calculated. Each energy is a single point on 19 k-points, with a search for lower electronic states, extrapolated from a smearing of 0.15 eV. There the program solves a few k-points and interpolates to the rest, and the search's trials take a coarser mesh. The other methods are such single points on r²SCAN's deciding structures, on 19 k-points, scaled to their own volume of Rh: PBEsol (480 eV, lengths × 0.9943) and RPBE (480 eV, lengths × 1.0142). Lengths, charges and moments are r²SCAN's. A route is a chain of hops that carries Ge on without end, at least partly along the named direction, and its migration barrier is its highest point over that defect's lowest form. A guest and its vacancy or extra atom travel together, within about half the cell's width, so routes on which they part are left out. Each activation energy counts from the lowest state in its own cell, so where the interface binds the mover it can have a higher one than the crystal and still carry more. An activation energy adds the cost of forming that defect from the lowest state of Ge in the same cell, with the host's atoms taken from or given to the perfect crystal.", "known_errors": "In random cases without a gap, a second search, twice as hard and on another potential, changed the easiest direction's value by 0.03 eV on average (2% of the mean value), and by over 0.1 eV in 4 of 32, and the other direction's by 0.02 eV on average (1% of the mean value), and by over 0.1 eV in 3 of 32. In tests, mostly of metals' grain boundaries, a new search in a cell of about twice the area changed the easiest direction's value by 0.15 eV on average (8% of the mean value), and by over 0.1 eV in 7 of 12, and the other direction's by 0.13 eV on average (6% of the mean value), and by over 0.1 eV in 3 of 11. One ordered boundary or interface at 0 K isn't a real one, which is more disordered and has many routes.", "lab_check": "This sort missed its lab check, of activation energies along wires' interfaces. Differences between liners or caps were off by 0.39 eV, or 128% of their measured size. Real liners and caps are often amorphous, and ours are crystals.", "clean_interface": {"method": "r²SCAN", "surface_cells_of_wire_and_partner": [25, 3], "angle_between_their_shortest_lattice_vectors_deg": 30.0, "wire_strain_percent": 0, "partner_principal_strains_percent": [2.0, 2.0], "wire_thickness_A": 10.7, "partner_thickness_A": 12.0, "wire_atoms_in_a_full_layer": 25, "wire_atoms_added_at_the_interface": 0, "wires_outer_layers": [{"atoms": 25, "spacing_from_the_partners_first_layer_A": 1.95}], "pairs_across_the_interface": {"Rh-N": {"shortest_A": 2.08, "within_2.56_A": {"pairs_per_nm2": 11.5, "mean_A": 2.2}}, "Rh-Si": {"shortest_A": 2.26, "within_3.04_A": {"pairs_per_nm2": 19.2, "mean_A": 2.67}}}, "work_of_separation_J_m2": 2.5, "work_of_parting_one_layer_within_the_wire_J_m2": 3.88, "found_by": "learned potentials' searches over translations and the number of the wire's atoms, with the lowest forms relaxed in r²SCAN. The orientation and termination were chosen, and the interface was kept sharp."}, "in_the_perfect_crystal": [{"defect": "Ge on a site", "searched": {"PET-MAD": {"starts": 5, "forms": 1}, "r²SCAN": {"forms": 1}}, "forms": [{"form": "A", "Ge": {"neighbours_A": {"Rh": [2.68, 2.68, 2.68, 2.68, 2.68, 2.68, 2.68, 2.68, 2.68, 2.68, 2.68, 2.69]}, "next_atom_beyond_those_A": 3.8, "Voronoi_volume_A3": 13.7, "from_the_nearest_Rh_site_A": 0.0, "Bader_charge_e": 0.46}, "over_the_lowest_form_eV": {"r²SCAN": 0.0}}], "lowest_form_over_the_lowest_state_of_Ge_here_eV": {"r²SCAN": 0.0, "PBEsol": 0.0, "RPBE": 0.0}}, {"defect": "Ge in place of Rh, with one Rh vacancy", "searched": {"PET-MAD": {"starts": 20, "forms": 5, "paths": 13}, "r²SCAN": {"forms": 1, "paths": 2}}, "forms": [{"form": "A", "Ge": {"neighbours_A": {"Rh": [2.61, 2.61, 2.61, 2.61, 2.68, 2.68, 2.74, 2.74, 2.74, 2.74, 2.78]}, "next_atom_beyond_those_A": 3.7, "Voronoi_volume_A3": 14.8, "from_the_nearest_Rh_site_A": 0.11, "Bader_charge_e": 0.45}, "emptiest_Rh_site_before_it_was_emptied": {"neighbours_A": {"Rh": [2.69, 2.69, 2.69, 2.69, 2.69, 2.69, 2.69, 2.69, 2.69, 2.69, 2.69, 2.69]}, "next_atom_beyond_those_A": 3.8, "Voronoi_volume_A3": 13.7}, "nearest_atom_to_that_site_now_A": 2.58, "Ge_to_that_A": 2.58, "over_the_lowest_form_eV": {"r²SCAN": 0.0}}], "lowest_form_over_the_lowest_state_of_Ge_here_eV": {"r²SCAN": 1.6, "PBEsol": 1.82, "RPBE": 1.49}, "main_hops": [{"hop": 1, "between_forms": ["A", "A"], "atoms_that_move_A": [["Ge", 2.47]], "Ge_at_the_top": {"neighbours_A": {"Rh": [2.38, 2.38, 2.38, 2.38]}, "next_atom_beyond_those_A": 2.97, "Voronoi_volume_A3": 16.8, "Bader_charge_e": 0.61}, "top_over_its_two_ends_eV": {"r²SCAN": [0.44, 0.44]}, "top_over_the_lowest_form_eV": {"r²SCAN": 0.44}}, {"hop": 2, "between_forms": ["A", "A"], "atoms_that_move_A": [["Rh", 2.61]], "Rh_at_the_top": {"neighbours_A": {"Ge": [2.36], "Rh": [2.46, 2.48, 2.62, 2.77, 2.77]}, "next_atom_beyond_those_A": 3.12, "Voronoi_volume_A3": 17.3, "Bader_charge_e": -0.04}, "top_over_its_two_ends_eV": {"r²SCAN": [1.48, 1.48]}, "top_over_the_lowest_form_eV": {"r²SCAN": 1.48}}], "lowest_route_in_any_direction": {"hops_in_a_repeat": 4, "repeat_A": 2.69, "highest_hop": 2, "migration_barrier_eV": {"r²SCAN": 1.48, "PBEsol": 1.63, "RPBE": 1.37}}}, {"defect": "Ge as an interstitial, or on a site beside an interstitial Rh atom", "not_calculated": "The learned potential put this defect's forms, and any routes that it found, over 1 eV above another's."}], "at_the_interface": [{"defect": "Ge on a site", "searched": {"PET-MAD": {"starts": 34, "forms": 18}, "r²SCAN": {"forms": 1}}, "forms": [{"form": "A", "Ge": {"height_A": -1.19, "neighbours_A": {"Rh": [2.45, 2.46, 2.46, 2.56, 2.56, 2.56, 2.84, 2.84, 2.84]}, "next_atom_beyond_those_A": 3.28, "Voronoi_volume_A3": 14.7, "from_the_nearest_Rh_site_A": 0.13, "Bader_charge_e": 0.53}, "over_the_lowest_form_eV": {"r²SCAN": 0.0}}], "lowest_form_over_the_lowest_state_of_Ge_here_eV": {"r²SCAN": 0.0, "PBEsol": 0.0, "RPBE": 0.0}}, {"defect": "Ge in place of Rh, with one Rh vacancy", "searched": {"PET-MAD": {"starts": 292, "forms": 268, "paths": 341}, "r²SCAN": {"forms": 14, "paths": 7, "further_tops_looked_at": 1}}, "forms": [{"form": "A", "Ge": {"height_A": -1.14, "neighbours_A": {"Rh": [2.48, 2.53, 2.54, 2.55, 2.57, 2.6, 2.68]}, "next_atom_beyond_those_A": 3.04, "Voronoi_volume_A3": 16.1, "from_the_nearest_Rh_site_A": 0.26, "Bader_charge_e": 0.49}, "emptiest_Rh_site_before_it_was_emptied": {"height_A": -0.85, "neighbours_A": {"N": [2.32, 2.78], "Si": [2.41, 2.8], "Rh": [2.55, 2.63, 2.66, 2.68, 2.71, 2.77, 2.85, 2.88, 2.94]}, "next_atom_beyond_those_A": 3.52, "Voronoi_volume_A3": 13.5}, "nearest_atom_to_that_site_now_A": 2.32, "Ge_to_that_A": 2.32, "over_the_lowest_form_eV": {"r²SCAN": 0.0}}, {"form": "B", "Ge": {"height_A": -0.76, "neighbours_A": {"N": [1.96]}, "next_atom_beyond_those_A": 2.47, "Voronoi_volume_A3": 13.7, "from_the_nearest_Rh_site_A": 0.15, "Bader_charge_e": 0.8}, "emptiest_Rh_site_before_it_was_emptied": {"height_A": -1.06, "neighbours_A": {"N": [2.18], "Si": [2.34]}, "next_atom_beyond_those_A": 2.64, "Voronoi_volume_A3": 13.1}, "nearest_atom_to_that_site_now_A": 2.07, "Ge_to_that_A": 4.36, "over_the_lowest_form_eV": {"r²SCAN": 0.72}}, {"form": "C", "Ge": {"height_A": -0.84, "neighbours_A": {"N": [2.06]}, "next_atom_beyond_those_A": 2.51, "Voronoi_volume_A3": 15.2, "from_the_nearest_Rh_site_A": 0.09, "Bader_charge_e": 0.71}, "emptiest_Rh_site_before_it_was_emptied": {"height_A": -0.9, "neighbours_A": {"N": [2.47], "Si": [2.49], "Rh": [2.64, 2.64, 2.67, 2.71, 2.71, 2.73, 2.74, 2.78, 2.81]}, "next_atom_beyond_those_A": 3.33, "Voronoi_volume_A3": 15.0}, "nearest_atom_to_that_site_now_A": 2.44, "Ge_to_that_A": 2.7, "over_the_lowest_form_eV": {"r²SCAN": 1.0}}, {"form": "D", "Ge": {"height_A": -1.25, "neighbours_A": {"Rh": [2.5, 2.51, 2.53, 2.58, 2.59, 2.61, 2.63, 3.09], "N": [2.91], "Si": [2.95]}, "next_atom_beyond_those_A": 3.5, "Voronoi_volume_A3": 16.6, "from_the_nearest_Rh_site_A": 0.41, "Bader_charge_e": 0.47}, "emptiest_Rh_site_before_it_was_emptied": {"height_A": -0.85, "neighbours_A": {"N": [2.11]}, "next_atom_beyond_those_A": 2.63, "Voronoi_volume_A3": 14.3}, "nearest_atom_to_that_site_now_A": 2.24, "Ge_to_that_A": 2.51, "over_the_lowest_form_eV": {"r²SCAN": 1.33}}, {"form": "E", "Ge": {"height_A": -0.94, "neighbours_A": {"N": [2.05]}, "next_atom_beyond_those_A": 2.48, "Voronoi_volume_A3": 14.8, "from_the_nearest_Rh_site_A": 0.15, "Bader_charge_e": 0.73}, "emptiest_Rh_site_before_it_was_emptied": {"height_A": -1.17, "neighbours_A": {"Si": [2.26], "Rh": [2.57, 2.58, 2.63, 2.64, 2.65, 2.67, 2.67, 2.68, 2.88]}, "next_atom_beyond_those_A": 3.03, "Voronoi_volume_A3": 13.5}, "nearest_atom_to_that_site_now_A": 2.05, "Ge_to_that_A": 2.52, "over_the_lowest_form_eV": {"r²SCAN": 1.49}}], "lowest_form_over_the_lowest_state_of_Ge_here_eV": {"r²SCAN": 0.75, "PBEsol": 0.87, "RPBE": 0.67}, "main_hops": [{"hop": 1, "between_forms": ["C", "D"], "atoms_that_move_A": [["Ge", 2.5]], "Ge_at_the_top": {"height_A": -1.11, "neighbours_A": {"Rh": [2.3, 2.36, 2.37]}, "next_atom_beyond_those_A": 2.87, "Voronoi_volume_A3": 19.1, "Bader_charge_e": 0.61}, "top_over_its_two_ends_eV": {"r²SCAN": [0.74, 0.41]}, "top_over_the_lowest_form_eV": {"r²SCAN": 1.74}}, {"hop": 2, "between_forms": ["one that isn't listed", "D"], "atoms_that_move_A": [["Rh", 2.53]], "Rh_at_the_top": {"height_A": -1.11, "neighbours_A": {"Si": [2.3], "Ge": [2.38], "Rh": [2.45, 2.67, 2.75, 2.85, 2.92], "N": [2.81]}, "next_atom_beyond_those_A": 3.4, "Voronoi_volume_A3": 17.0, "Bader_charge_e": -0.34}, "top_over_the_lowest_form_eV": {"r²SCAN": 1.96}}, {"hop": 3, "between_forms": ["E", "B"], "atoms_that_move_A": [["Rh", 2.64]], "Rh_at_the_top": {"height_A": -1.02, "neighbours_A": {"Si": [2.23], "N": [2.25], "Rh": [2.45, 2.47, 2.64, 2.75]}, "next_atom_beyond_those_A": 2.94, "Voronoi_volume_A3": 15.7, "Bader_charge_e": -0.32}, "top_over_its_two_ends_eV": {"r²SCAN": [0.55, 1.33]}, "top_over_the_lowest_form_eV": {"r²SCAN": 2.04}}], "lowest_route_along_[-101]": {"hops_in_a_repeat": 26, "repeat_A": {"[-101]": 13.44, "[1-21]": 0.0}, "highest_hop": 3, "migration_barrier_eV": {"r²SCAN": 2.04, "PBEsol": 2.1, "RPBE": 1.97}}, "lowest_route_along_[1-21]": {"hops_in_a_repeat": 26, "repeat_A": {"[-101]": 6.72, "[1-21]": 11.64}, "highest_hop": 3, "migration_barrier_eV": {"r²SCAN": 2.04, "PBEsol": 2.1, "RPBE": 1.97}}}, {"defect": "Ge as an interstitial, or on a site beside an interstitial Rh atom", "searched": {"PET-MAD": {"starts": 272, "forms": 95, "paths": 907}, "r²SCAN": {"forms": 13, "paths": 7, "further_tops_looked_at": 27}}, "forms": [{"form": "A", "Ge": {"height_A": -1.2, "neighbours_A": {"Rh": [2.47, 2.48, 2.49, 2.53, 2.55, 2.58, 2.77, 2.81, 2.89]}, "next_atom_beyond_those_A": 3.18, "Voronoi_volume_A3": 14.7, "from_the_nearest_Rh_site_A": 0.15, "Bader_charge_e": 0.52}, "Rh_atom_farthest_off_a_site": {"height_A": 0.99, "neighbours_A": {"N": [2.02, 2.17, 2.19]}, "next_atom_beyond_those_A": 2.43, "Voronoi_volume_A3": 14.0, "from_the_nearest_Rh_site_A": 2.42}, "Ge_to_that_A": 4.92, "host_atoms_well_off_their_sites": 2, "over_the_lowest_form_eV": {"r²SCAN": 0.0}}, {"form": "B", "Ge": {"height_A": -1.56, "neighbours_A": {"Rh": [2.23, 2.34, 2.38, 2.48, 2.51, 2.54, 2.78, 2.8]}, "next_atom_beyond_those_A": 2.87, "Voronoi_volume_A3": 12.6, "from_the_nearest_Rh_site_A": 0.7, "Bader_charge_e": 0.63}, "Rh_atom_farthest_off_a_site": {"height_A": 0.43, "neighbours_A": {"N": [2.08, 2.19], "Ge": [2.23]}, "next_atom_beyond_those_A": 2.5, "Voronoi_volume_A3": 12.4, "from_the_nearest_Rh_site_A": 1.55}, "Ge_to_that_A": 2.23, "host_atoms_well_off_their_sites": 1, "over_the_lowest_form_eV": {"r²SCAN": 1.91}}, {"form": "C", "Ge": {"height_A": -1.57, "neighbours_A": {"Rh": [2.23, 2.33, 2.38, 2.48, 2.51, 2.53, 2.78, 2.8]}, "next_atom_beyond_those_A": 2.88, "Voronoi_volume_A3": 12.6, "from_the_nearest_Rh_site_A": 0.71, "Bader_charge_e": 0.63}, "Rh_atom_farthest_off_a_site": {"height_A": 0.43, "neighbours_A": {"N": [2.08, 2.19], "Ge": [2.23]}, "next_atom_beyond_those_A": 2.5, "Voronoi_volume_A3": 12.4, "from_the_nearest_Rh_site_A": 1.54}, "Ge_to_that_A": 2.23, "host_atoms_well_off_their_sites": 1, "over_the_lowest_form_eV": {"r²SCAN": 1.91}}], "lowest_form_over_the_lowest_state_of_Ge_here_eV": {"r²SCAN": 0.59, "PBEsol": 0.54, "RPBE": 0.61}, "main_hops": [{"hop": 1, "between_forms": ["B", "C"], "atoms_that_move_A": [["Ge", 2.86], ["Rh", 1.6], ["Rh", 1.54]], "Ge_at_the_top": {"height_A": -1.86, "neighbours_A": {"Rh": [2.24, 2.25, 2.25, 2.33, 2.35, 2.37, 2.73]}, "next_atom_beyond_those_A": 3.19, "Voronoi_volume_A3": 11.7, "Bader_charge_e": 0.57}, "top_over_its_two_ends_eV": {"r²SCAN": [1.33, 1.33]}, "top_over_the_lowest_form_eV": {"r²SCAN": 3.24}}], "lowest_route_along_[-101]": {"hops_in_a_repeat": 8, "repeat_A": {"[-101]": 6.72, "[1-21]": 11.64}, "highest_hop": 1, "migration_barrier_eV": {"r²SCAN": 3.24, "PBEsol": 3.76, "RPBE": 2.77}}, "lowest_route_along_[1-21]": {"hops_in_a_repeat": 8, "repeat_A": {"[-101]": 6.72, "[1-21]": 11.64}, "highest_hop": 1, "migration_barrier_eV": {"r²SCAN": 3.24, "PBEsol": 3.76, "RPBE": 2.77}}}], "result": {"in the perfect crystal": {"carried_in_r²SCAN_by": "Ge in place of Rh, with one Rh vacancy", "activation_energy_eV": {"r²SCAN": 3.08, "PBEsol": 3.45, "RPBE": 2.86}}, "along [-101]": {"carried_in_r²SCAN_by": "Ge in place of Rh, with one Rh vacancy", "activation_energy_eV": {"r²SCAN": 2.79, "PBEsol": 2.96, "RPBE": 2.63}}, "along [1-21]": {"carried_in_r²SCAN_by": "Ge in place of Rh, with one Rh vacancy", "activation_energy_eV": {"r²SCAN": 2.79, "PBEsol": 2.96, "RPBE": 2.63}}, "segregation_energy_eV_negative_if_bound": {"r²SCAN": -0.9, "PBEsol": -0.92, "RPBE": -0.84}, "easiest_top_over_the_lowest_state_in_the_perfect_crystal_eV": {"r²SCAN": 1.9, "PBEsol": 2.04, "RPBE": 1.79}, "easiest_direction_less_the_perfect_crystal_eV": {"r²SCAN": -0.29, "PBEsol": -0.48, "RPBE": -0.23}, "agreement": "The methods agree on the sign. In r²SCAN, PBEsol and RPBE the activation energy is lower along the interface. They span 0.25 eV, or 52% of the largest.", "with_the_segregation_energy_counted": {"about": "That difference plus the segregation energy is the change in the activation energy of the flux of Ge, while it's dilute and in equilibrium with the perfect crystal. A strongly bound one soon fills its sites, and then gains less.", "easiest_direction_less_the_perfect_crystal_eV": {"r²SCAN": -1.18, "PBEsol": -1.41, "RPBE": -1.07}, "agreement": "The methods agree on the sign. In r²SCAN, PBEsol and RPBE that flux has a lower activation energy along the interface. They span 0.34 eV, or 24% of the largest."}, "log10_rates": {"about": "The common logarithm of (kT/h) exp(−E/kT), per second, with that activation energy as E. The prefactor is assumed, and entropies and correlation are left out, so it may be off by a few powers of ten.", "at_100_C": {"easiest direction": {"r²SCAN": -24.8, "PBEsol": -27.1, "RPBE": -22.6, "spread": 4.5}, "perfect crystal": {"r²SCAN": -28.7, "PBEsol": -33.7, "RPBE": -25.7, "spread": 8.0}}, "at_400_C": {"easiest direction": {"r²SCAN": -7.7, "PBEsol": -9.0, "RPBE": -6.5, "spread": 2.5}, "perfect crystal": {"r²SCAN": -9.9, "PBEsol": -12.7, "RPBE": -8.3, "spread": 4.4}}}}, "structures": {"of": "Ge in place of Rh, with one Rh vacancy, at the interface, relaxed in r²SCAN", "cell_A": [[13.4368, 0.0, 0.0], [-6.7184, 11.6366, 0.0], [0.0, 0.0, 22.7301]], "interface_at_z_A": 11.37, "symbols": "Si Si Si N N N N Si Si Si N N N N Si Si Si N N N N Si Si Si N N N N Si Si Si N N N N Si Si Si N N N N Rh Rh Rh Rh Rh Rh Rh Rh Rh Rh Rh Rh Rh Rh Rh Rh Rh Rh Rh Rh Rh Rh Rh Rh Rh Si Si Si N N N N Si Si Si N N N N Si Si Si N N N N Si Si Si N N N N Si Si Si N N N N Si Si Si N N N N Si Si Si N N N N Si Si Si N N N N Si Si Si N N N N Si Si Si N N N N Si Si Si N N N N Si Si Si N N N N Si Si Si N N N N Si Si Si N N N N Si Si Si N N N N Si Si Si N N N N Si Si Si N N N N Si Si Si N N N N Rh Rh Rh Rh Rh Rh Rh Rh Rh Rh Rh Rh Rh Rh Rh Rh Rh Rh Rh Rh Rh Rh Rh Rh Rh Rh Rh Rh Rh Rh Rh Rh Rh Rh Rh Rh Rh Rh Rh Rh Rh Rh Rh Rh Rh Rh Rh Rh Rh Rh Rh Rh Rh Rh Rh Rh Rh Rh Rh Rh Rh Rh Rh Rh Rh Rh Rh Rh Rh Rh Rh Rh Rh Rh Rh Rh Rh Rh Rh Rh Rh Rh Rh Rh Rh Rh Rh Rh Rh Rh Rh Rh Rh Rh Rh Rh Rh Rh Ge", "lowest_form_A": [[5.54, 6.32, 21.01], [5.15, 9.35, 21.0], [2.75, 7.55, 20.96], [4.5, 7.74, 21.07], [11.21, 1.06, 20.9], [6.91, 1.42, 20.9], [2.03, 9.16, 20.9], [-1.2, 10.26, 21.0], [5.16, 1.6, 20.96], [-4.02, 11.43, 21.01], [-2.27, 11.63, 21.07], [4.49, 4.95, 20.89], [0.19, 5.29, 20.89], [2.04, 1.4, 20.89], [-1.2, 2.49, 20.96], [-1.53, 5.52, 21.01], [9.48, 3.67, 21.0], [-2.23, 3.91, 21.07], [-2.25, 8.87, 20.9], [6.88, 9.14, 20.9], [8.8, 5.27, 20.9], [7.87, 1.4, 22.33], [1.57, 10.0, 22.33], [10.71, 0.25, 22.33], [8.96, 0.0, 22.29], [2.17, 6.68, 22.28], [6.59, 6.1, 22.42], [4.6, 10.22, 22.42], [1.18, 5.32, 22.3], [1.52, 2.25, 22.3], [4.01, 4.08, 22.3], [2.24, 3.88, 22.2], [-4.73, 10.64, 22.42], [-0.17, 10.3, 22.42], [4.7, 2.54, 22.28], [7.78, 9.15, 22.37], [8.34, 6.04, 22.37], [-2.68, 8.09, 22.37], [-4.48, 7.76, 22.28], [9.01, 2.75, 22.42], [-0.16, 2.42, 22.28], [-1.86, 6.54, 22.42], [-5.71, 11.63, 1.37], [-0.47, 2.35, 1.54], [-1.8, 4.59, 1.66], [-3.11, 6.84, 1.65], [-4.36, 9.4, 1.65], [3.65, 0.03, 1.66], [2.27, 2.32, 1.72], [0.87, 4.64, 1.72], [-0.51, 6.89, 1.37], [-1.77, 9.26, 1.48], [-0.43, 11.61, 1.4], [4.92, 2.31, 1.54], [3.58, 4.69, 1.72], [2.26, 6.99, 1.54], [0.9, 9.22, 1.62], [8.96, 0.0, 1.68], [7.53, 2.38, 1.62], [6.22, 4.76, 1.37], [4.87, 7.02, 1.66], [3.6, 9.34, 1.4], [11.73, 0.05, 1.62], [10.27, 2.33, 1.4], [8.9, 4.66, 1.48], [7.47, 7.04, 1.65], [6.3, 9.36, 1.48], [5.58, 6.35, 12.32], [5.2, 9.5, 12.31], [2.8, 7.5, 12.36], [4.57, 7.83, 12.38], [11.22, 1.24, 12.39], [6.77, 1.44, 12.38], [2.13, 9.07, 12.38], [-1.22, 10.25, 12.31], [5.1, 1.79, 12.29], [-4.06, 11.5, 12.28], [-2.29, 11.74, 12.24], [4.45, 5.01, 12.3], [0.12, 5.28, 12.27], [1.89, 1.37, 12.35], [-1.22, 2.63, 12.4], [-1.6, 5.6, 12.32], [9.29, 3.74, 12.33], [11.06, 3.99, 12.39], [-2.23, 8.86, 12.31], [6.94, 9.34, 12.24], [8.64, 5.33, 12.3], [7.86, 1.42, 13.67], [1.54, 10.04, 13.65], [10.68, 0.27, 13.68], [8.94, 0.03, 13.6], [2.23, 6.67, 13.77], [6.49, 6.37, 13.79], [4.7, 10.32, 13.75], [1.17, 5.29, 13.69], [1.49, 2.3, 13.71], [3.91, 4.12, 13.71], [2.2, 3.9, 13.63], [-4.46, 10.62, 13.75], [-0.22, 10.24, 13.72], [4.62, 2.54, 13.78], [7.93, 9.25, 13.68], [8.22, 6.21, 13.71], [-2.77, 8.0, 13.71], [-4.51, 7.81, 13.65], [8.86, 2.86, 13.75], [-0.23, 2.58, 13.81], [-2.05, 6.41, 13.78], [5.48, 6.37, 15.2], [5.18, 9.41, 15.17], [2.7, 7.6, 15.18], [4.45, 7.8, 15.15], [11.17, 1.07, 15.17], [6.92, 1.45, 15.16], [1.98, 9.2, 15.15], [-1.21, 10.25, 15.17], [5.17, 1.64, 15.17], [-4.0, 11.48, 15.18], [4.47, 0.03, 15.14], [4.45, 4.95, 15.17], [0.19, 5.35, 15.16], [1.97, 1.44, 15.16], [-1.24, 2.5, 15.21], [-1.56, 5.52, 15.19], [9.41, 3.72, 15.18], [11.16, 3.92, 15.17], [-2.25, 8.82, 15.17], [6.93, 9.24, 15.14], [8.7, 5.34, 15.16], [7.9, 1.44, 16.59], [1.51, 10.05, 16.59], [10.68, 0.21, 16.6], [8.94, 0.02, 16.59], [2.21, 6.75, 16.62], [6.48, 6.35, 16.64], [4.7, 10.25, 16.62], [1.18, 5.32, 16.59], [1.51, 2.29, 16.6], [3.97, 4.09, 16.6], [2.22, 3.9, 16.59], [-4.5, 10.63, 16.62], [-0.24, 10.22, 16.62], [4.7, 2.49, 16.62], [7.91, 9.2, 16.59], [8.23, 6.18, 16.61], [-2.75, 7.98, 16.61], [-4.5, 7.78, 16.6], [8.92, 2.88, 16.62], [-0.24, 2.47, 16.63], [-2.02, 6.37, 16.64], [5.51, 6.36, 18.09], [5.18, 9.38, 18.07], [2.72, 7.58, 18.06], [4.47, 7.77, 18.09], [11.2, 1.04, 18.05], [6.93, 1.45, 18.04], [1.99, 9.19, 18.04], [-1.21, 10.24, 18.07], [5.18, 1.62, 18.06], [-4.0, 11.46, 18.08], [4.47, 0.01, 18.08], [4.49, 4.92, 18.05], [0.2, 5.34, 18.04], [1.99, 1.42, 18.04], [-1.22, 2.48, 18.07], [-1.55, 5.51, 18.08], [9.44, 3.7, 18.07], [-2.26, 3.9, 18.09], [-2.24, 8.81, 18.05], [6.93, 9.21, 18.04], [8.71, 5.31, 18.05], [7.92, 1.43, 19.48], [1.52, 10.04, 19.48], [10.7, 0.19, 19.48], [8.95, 0.01, 19.51], [2.23, 6.74, 19.49], [6.5, 6.33, 19.53], [4.69, 10.22, 19.52], [1.2, 5.31, 19.47], [1.52, 2.28, 19.48], [3.99, 4.07, 19.48], [2.23, 3.89, 19.5], [-4.51, 10.61, 19.53], [-0.23, 10.23, 19.52], [4.7, 2.46, 19.5], [7.9, 9.18, 19.48], [8.25, 6.15, 19.49], [-2.74, 7.97, 19.49], [-4.49, 7.77, 19.51], [8.95, 2.85, 19.52], [-0.23, 2.46, 19.5], [-2.02, 6.37, 19.54], [-4.47, 10.87, 3.79], [0.89, 1.52, 3.76], [-0.46, 3.82, 3.83], [-1.77, 6.18, 3.79], [-3.1, 8.51, 3.75], [-1.76, 10.85, 3.79], [3.64, 1.54, 3.82], [2.25, 3.87, 3.88], [0.9, 6.21, 3.76], [-0.44, 8.5, 3.8], [0.9, 10.84, 3.8], [6.3, 1.52, 3.69], [4.96, 3.87, 3.75], [3.56, 6.24, 3.83], [2.26, 8.55, 3.69], [3.6, 10.85, 3.8], [8.97, 1.55, 3.8], [7.61, 3.86, 3.83], [6.26, 6.19, 3.8], [4.92, 8.54, 3.8], [6.29, 10.86, 3.82], [11.63, 1.54, 3.69], [10.31, 3.84, 3.81], [8.93, 6.17, 3.75], [7.61, 8.56, 3.75], [-3.12, 10.05, 5.95], [2.24, 0.76, 5.92], [0.9, 3.09, 6.03], [-0.42, 5.43, 5.94], [-1.78, 7.73, 5.96], [-0.45, 10.06, 5.98], [4.96, 0.76, 5.97], [3.61, 3.06, 6.02], [2.26, 5.42, 6.02], [0.91, 7.75, 5.97], [2.24, 10.06, 5.96], [7.64, 0.77, 5.95], [6.29, 3.06, 5.99], [4.95, 5.39, 5.93], [3.58, 7.75, 6.0], [4.95, 10.06, 6.0], [10.33, 0.75, 5.96], [8.99, 3.09, 6.0], [7.62, 5.4, 5.97], [6.29, 7.74, 5.97], [-5.81, 10.07, 5.97], [13.0, 0.76, 5.99], [11.67, 3.06, 6.0], [10.31, 5.41, 5.97], [-4.47, 7.73, 5.88], [-1.81, 9.31, 8.18], [3.56, -0.01, 8.08], [2.28, 2.26, 8.19], [0.92, 4.64, 8.18], [-0.41, 6.98, 8.14], [0.87, 9.29, 8.17], [6.31, 0.02, 8.14], [4.96, 2.29, 8.25], [3.63, 4.61, 8.16], [2.25, 6.94, 8.28], [3.57, 9.26, 8.16], [9.0, -0.02, 8.14], [7.7, 2.34, 8.19], [6.29, 4.59, 8.14], [4.94, 6.9, 8.1], [6.29, 9.25, 8.18], [4.98, 11.56, 8.22], [10.38, 2.29, 8.17], [9.01, 4.65, 8.19], [7.66, 6.97, 8.14], [-4.46, 9.23, 8.12], [0.9, -0.01, 8.16], [-0.38, 2.31, 8.3], [-1.72, 4.65, 8.11], [-3.17, 6.98, 8.13], [-0.49, 8.59, 10.41], [-1.83, 11.06, 10.24], [0.79, 6.26, 10.52], [2.13, 8.58, 10.36], [0.9, 10.87, 10.31], [6.49, 1.55, 10.33], [4.87, 3.69, 10.64], [3.43, 5.94, 10.57], [4.8, 8.33, 10.29], [3.62, 10.77, 10.36], [9.09, 1.52, 10.34], [7.71, 3.85, 10.43], [6.32, 6.12, 10.2], [7.6, 8.44, 10.45], [6.33, 10.74, 10.51], [11.71, 1.39, 10.39], [10.53, 3.83, 10.3], [8.99, 6.19, 10.46], [-3.14, 8.55, 10.48], [-4.49, 10.76, 10.17], [1.08, 1.46, 10.47], [-0.15, 3.83, 10.59], [-1.82, 6.27, 10.18], [2.36, 3.67, 10.22]], "top_of_the_easiest_route_A": [[5.54, 6.32, 21.01], [5.15, 9.35, 21.0], [2.75, 7.55, 20.96], [4.5, 7.74, 21.07], [11.21, 1.06, 20.9], [6.91, 1.42, 20.9], [2.03, 9.16, 20.9], [-1.2, 10.26, 21.0], [5.16, 1.6, 20.96], [-4.02, 11.43, 21.01], [-2.27, 11.63, 21.07], [4.49, 4.95, 20.89], [0.19, 5.29, 20.89], [2.04, 1.4, 20.89], [-1.2, 2.49, 20.96], [-1.53, 5.52, 21.01], [9.48, 3.67, 21.0], [-2.23, 3.91, 21.07], [-2.25, 8.87, 20.9], [6.88, 9.14, 20.9], [8.8, 5.27, 20.9], [7.87, 1.4, 22.33], [1.57, 10.0, 22.33], [10.71, 0.25, 22.33], [8.96, 0.0, 22.29], [2.17, 6.68, 22.28], [6.59, 6.1, 22.42], [4.6, 10.22, 22.42], [1.18, 5.32, 22.3], [1.52, 2.25, 22.3], [4.01, 4.08, 22.3], [2.24, 3.88, 22.2], [-4.73, 10.64, 22.42], [-0.17, 10.3, 22.42], [4.7, 2.54, 22.28], [7.78, 9.15, 22.37], [8.34, 6.04, 22.37], [-2.68, 8.09, 22.37], [-4.48, 7.76, 22.28], [9.01, 2.75, 22.42], [-0.16, 2.42, 22.28], [-1.86, 6.54, 22.42], [-5.71, 11.63, 1.37], [-0.47, 2.35, 1.54], [-1.8, 4.59, 1.66], [-3.11, 6.84, 1.65], [-4.36, 9.4, 1.65], [3.65, 0.03, 1.66], [2.27, 2.32, 1.72], [0.87, 4.64, 1.72], [-0.51, 6.89, 1.37], [-1.77, 9.26, 1.48], [-0.43, 11.61, 1.4], [4.92, 2.31, 1.54], [3.58, 4.69, 1.72], [2.26, 6.99, 1.54], [0.9, 9.22, 1.62], [8.96, 0.0, 1.68], [7.53, 2.38, 1.62], [6.22, 4.76, 1.37], [4.87, 7.02, 1.66], [3.6, 9.34, 1.4], [11.73, 0.05, 1.62], [10.27, 2.33, 1.4], [8.9, 4.66, 1.48], [7.47, 7.04, 1.65], [6.3, 9.36, 1.48], [5.57, 6.34, 12.3], [5.28, 9.5, 12.31], [2.86, 7.54, 12.41], [4.61, 7.84, 12.39], [11.17, 1.27, 12.36], [6.76, 1.36, 12.39], [2.14, 9.07, 12.4], [-1.13, 10.07, 12.32], [5.07, 1.54, 12.38], [-4.03, 11.36, 12.32], [-2.24, 11.48, 12.39], [4.43, 5.02, 12.28], [0.13, 5.41, 12.26], [2.08, 1.35, 12.28], [-1.2, 2.61, 12.31], [-1.58, 5.59, 12.35], [9.35, 3.58, 12.2], [11.08, 4.0, 12.25], [-2.14, 8.66, 12.26], [6.98, 9.26, 12.29], [8.59, 5.18, 12.23], [7.88, 1.4, 13.67], [1.58, 10.01, 13.68], [10.69, 0.26, 13.66], [8.95, 0.0, 13.61], [2.26, 6.67, 13.79], [6.5, 6.32, 13.76], [4.74, 10.31, 13.73], [1.18, 5.3, 13.67], [1.54, 2.28, 13.66], [3.94, 4.09, 13.67], [2.21, 3.89, 13.57], [-4.48, 10.55, 13.78], [-0.18, 10.14, 13.76], [4.62, 2.48, 13.76], [7.94, 9.15, 13.71], [8.22, 6.11, 13.67], [-2.75, 7.93, 13.71], [-4.49, 7.72, 13.63], [8.9, 2.83, 13.72], [-0.2, 2.52, 13.74], [-2.06, 6.35, 13.8], [5.5, 6.34, 15.18], [5.19, 9.39, 15.16], [2.72, 7.58, 15.2], [4.47, 7.77, 15.15], [11.19, 1.05, 15.16], [6.93, 1.43, 15.16], [2.02, 9.18, 15.18], [-1.2, 10.21, 15.17], [5.19, 1.62, 15.18], [-3.99, 11.45, 15.19], [4.48, 0.0, 15.15], [4.47, 4.91, 15.14], [0.21, 5.32, 15.15], [1.99, 1.42, 15.14], [-1.21, 2.46, 15.16], [-1.54, 5.47, 15.2], [9.43, 3.68, 15.14], [11.19, 3.87, 15.13], [-2.24, 8.79, 15.16], [6.94, 9.18, 15.16], [8.71, 5.29, 15.14], [7.92, 1.42, 16.59], [1.53, 10.04, 16.6], [10.7, 0.2, 16.59], [8.95, 0.01, 16.59], [2.22, 6.73, 16.63], [6.49, 6.32, 16.62], [4.72, 10.23, 16.61], [1.19, 5.3, 16.59], [1.52, 2.27, 16.58], [3.98, 4.07, 16.59], [2.23, 3.88, 16.57], [-4.5, 10.61, 16.63], [-0.23, 10.2, 16.62], [4.71, 2.47, 16.62], [7.92, 9.18, 16.6], [8.24, 6.14, 16.59], [-2.74, 7.95, 16.6], [-4.48, 7.76, 16.59], [8.94, 2.85, 16.61], [-0.23, 2.45, 16.61], [-2.01, 6.34, 16.64], [5.52, 6.34, 18.08], [5.18, 9.37, 18.07], [2.73, 7.57, 18.07], [4.48, 7.76, 18.08], [11.21, 1.03, 18.04], [6.94, 1.44, 18.04], [2.0, 9.18, 18.05], [-1.2, 10.22, 18.07], [5.19, 1.61, 18.06], [-4.0, 11.44, 18.08], [4.47, 0.0, 18.08], [4.49, 4.91, 18.04], [0.22, 5.32, 18.04], [1.99, 1.41, 18.03], [-1.2, 2.46, 18.05], [-1.54, 5.49, 18.09], [9.45, 3.69, 18.06], [-2.24, 3.88, 18.08], [-2.23, 8.79, 18.05], [6.94, 9.2, 18.05], [8.72, 5.29, 18.04], [7.92, 1.43, 19.48], [1.52, 10.03, 19.48], [10.71, 0.19, 19.48], [8.96, 0.0, 19.51], [2.23, 6.73, 19.5], [6.51, 6.32, 19.53], [4.7, 10.21, 19.52], [1.2, 5.3, 19.48], [1.52, 2.27, 19.47], [3.99, 4.07, 19.48], [2.24, 3.88, 19.49], [-4.5, 10.6, 19.53], [-0.23, 10.22, 19.52], [4.71, 2.46, 19.49], [7.91, 9.17, 19.49], [8.26, 6.14, 19.49], [-2.74, 7.96, 19.49], [-4.48, 7.76, 19.51], [8.96, 2.85, 19.52], [-0.23, 2.45, 19.49], [-2.01, 6.36, 19.53], [-4.47, 10.87, 3.79], [0.89, 1.53, 3.77], [-0.47, 3.83, 3.82], [-1.78, 6.19, 3.8], [-3.1, 8.51, 3.76], [-1.77, 10.87, 3.81], [3.63, 1.55, 3.82], [2.24, 3.88, 3.87], [0.88, 6.23, 3.77], [-0.46, 8.52, 3.83], [0.88, 10.86, 3.8], [6.29, 1.53, 3.69], [4.96, 3.88, 3.76], [3.56, 6.25, 3.82], [2.24, 8.56, 3.7], [3.59, 10.87, 3.81], [8.95, 1.57, 3.8], [7.61, 3.89, 3.81], [6.26, 6.2, 3.8], [4.9, 8.55, 3.8], [6.29, 10.86, 3.8], [11.62, 1.55, 3.69], [10.3, 3.86, 3.81], [8.93, 6.18, 3.76], [7.61, 8.57, 3.76], [-3.13, 10.07, 5.97], [2.23, 0.78, 5.95], [0.88, 3.09, 5.99], [-0.42, 5.44, 5.96], [-1.8, 7.73, 6.02], [-0.46, 10.08, 6.01], [4.96, 0.79, 5.99], [3.6, 3.08, 6.0], [2.26, 5.45, 6.0], [0.89, 7.76, 6.01], [2.21, 10.08, 5.96], [7.62, 0.79, 5.96], [6.29, 3.09, 6.0], [4.93, 5.41, 5.95], [3.56, 7.78, 5.98], [4.93, 10.08, 5.98], [10.31, 0.78, 5.97], [8.97, 3.12, 6.02], [7.61, 5.43, 5.98], [6.28, 7.77, 5.95], [-5.82, 10.09, 5.97], [12.98, 0.77, 5.98], [11.65, 3.06, 6.0], [10.3, 5.43, 5.99], [-4.47, 7.75, 5.9], [-1.82, 9.31, 8.2], [3.57, 0.02, 8.1], [2.24, 2.31, 8.14], [0.92, 4.66, 8.16], [-0.44, 6.96, 8.24], [0.83, 9.32, 8.22], [6.28, 0.05, 8.17], [4.93, 2.35, 8.27], [3.6, 4.66, 8.16], [2.26, 6.99, 8.2], [3.55, 9.32, 8.15], [8.96, 0.02, 8.15], [7.69, 2.38, 8.24], [6.29, 4.63, 8.15], [4.92, 6.96, 8.08], [6.26, 9.27, 8.17], [4.95, 11.59, 8.18], [10.34, 2.33, 8.22], [9.0, 4.67, 8.21], [7.66, 7.0, 8.13], [-4.46, 9.23, 8.14], [0.89, -0.0, 8.13], [-0.41, 2.32, 8.28], [-1.72, 4.61, 8.06], [-3.1, 6.94, 8.31], [-0.51, 8.53, 10.44], [-1.84, 11.03, 10.31], [3.59, 1.7, 10.5], [2.28, 3.81, 10.28], [2.11, 8.65, 10.36], [0.85, 10.92, 10.36], [6.41, 1.66, 10.38], [4.92, 4.01, 10.49], [3.21, 6.13, 10.55], [4.76, 8.4, 10.3], [3.56, 10.85, 10.32], [9.06, 1.7, 10.44], [7.67, 3.99, 10.48], [6.28, 6.24, 10.16], [7.56, 8.55, 10.44], [6.24, 10.8, 10.42], [11.67, 1.41, 10.35], [10.97, 5.2, 10.34], [8.82, 6.34, 10.54], [-3.16, 8.58, 10.44], [-4.5, 10.78, 10.19], [0.96, 1.44, 10.49], [-0.22, 3.82, 10.49], [0.73, 6.26, 10.44]]}, "run_times": ["search for forms and paths on the learned potential PET-MAD, 26 runs (107 to 294 atoms): 2 to 6,623 s each on 8 vCPUs (AMD EPYC, AMD EPYC 9755, Intel Xeon).", "search for forms and paths on the learned potential PET-MAD, 3 runs (292 to 294 atoms): 93 to 19,430 s each on 16 vCPUs (AMD EPYC 9755, Intel Xeon).", "force constants on the learned potential PET-MAD, from which DFT's optimiser starts, 16 runs (292 to 294 atoms): 90 to 918 s each on 8 vCPUs (AMD EPYC, AMD EPYC 9755, Intel Xeon).", "r²SCAN relaxations of forms, paths and saddles in the DFT code, 24 runs (292 to 294 atoms): 15 to 325 s each on one H100.", "r²SCAN single point, with a search for lower electronic states, in the DFT code, 18 runs (107 to 294 atoms): 36 to 134 s each on one H100.", "PBEsol stresses of the perfect crystal, for its lattice, in the DFT code (1 atoms): 6 s on 16 vCPUs (AMD EPYC).", "PBEsol single point, with a search for lower electronic states, in the DFT code, 8 runs (107 to 294 atoms): 22 to 61 s each on one H100.", "RPBE stresses of the perfect crystal, for its lattice, in the DFT code (1 atoms): 5 s on 16 vCPUs (AMD EPYC).", "RPBE single point, with a search for lower electronic states, in the DFT code, 8 runs (107 to 294 atoms): 23 to 56 s each on one H100.", "r²SCAN single point, with a search for lower electronic states, in the DFT code (293 atoms): 112 s on one H200.", "PBEsol single point, with a search for lower electronic states, in the DFT code, 2 runs (108 to 293 atoms): 21 to 47 s each on one H200.", "RPBE single point, with a search for lower electronic states, in the DFT code, 2 runs (108 to 293 atoms): 22 to 56 s each on one H200.", "r²SCAN relaxations of forms, paths and saddles in the DFT code, 4 runs (107 to 108 atoms): 285 to 734 s each on 8 vCPUs (AMD EPYC, AMD EPYC 9755, Intel Xeon)."]}